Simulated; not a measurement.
{"formula": "CrSbTe", "space_group": "P2_13", "property": "relaxed structure and formation energy", "method": {"name": "r²SCAN", "program": "dft", "known_error": "On compounds other than oxides and halides in our tests, it missed measured formation enthalpies by 0.06 eV per atom and volumes by 1.6% on average. Its competing phases and elements may have used any of our builds. Put on one zero, their energies agreed within 0.13 meV per atom in nine of ten, but about one magnetic run in fifty ended in another state."}, "notes": ["The values with spin–orbit coupling rest on a further run, with no atom moved and the spins started along c. All the others leave it out.", "The hull is built from a list of measured and predicted phases of these elements, in the same method. Most of those were relaxed by a learned potential and then loosely by DFT, which in a few left the potential's cell as it was.", "In our tests the cohesive energies of 22 transition metals missed by 0.4 eV per atom on average, and a compound carries its elements' errors in proportion.", "Our list of phases has no other structure of this formula, so none was compared.", "r²SCAN can choose the wrong magnetic order, or give one to a crystal that really has none."], "caution": "Some of these results are doubtful; see the notes after them.", "structure": {"cell": {"a": 6.674}, "sites": [["Cr", "4a", 0.2494, 0.2494, 0.2494], ["Sb", "4a", 0.6262, 0.6262, 0.6262], ["Te", "4a", 0.8705, 0.8705, 0.8705]], "relaxed_in": "r²SCAN", "before_relaxation": {"source": "a guess, made by putting other elements into a known structure and scaling its cell", "space_group": "P2_13", "cell": {"a": 6.652}, "sites": [["Cr", "4a", 0.2629, 0.2629, 0.2629], ["Sb", "4a", 0.6222, 0.6222, 0.6222], ["Te", "4a", 0.8716, 0.8716, 0.8716]]}}, "values": {"formation_energy_eV_per_atom": -0.255, "energy_above_hull_meV_per_atom": 39, "cohesive_energy_eV_per_atom": 3.02, "band_gap_eV": 0.58, "gap_is_direct": false, "least_direct_gap_eV": 0.82, "density_g_per_cm3": 6.73, "volume_Å3_per_atom": 24.77, "magnetic_order": "ferromagnetic", "kind_of_order_is_decided_in_this_method": true, "net_moment_μB_per_formula_unit": 3.0, "formation_energy_with_spin_orbit_eV_per_atom": -0.25, "band_gap_with_spin_orbit_eV": 0.55, "dimensions_of_bonding": 3, "is_polar": false, "nearest_neighbours_Å": {"Cr–Sb": 2.77, "Cr–Te": 2.78}, "neighbours": {"Cr": "3 Sb at 2.77 Å and 3 Te at 2.78 Å", "Sb": "3 Cr at 2.77 Å and 1 Te at 2.82 Å [6 more Te at 3.73 to 3.77 Å]", "Te": "3 Cr at 2.78 Å and 1 Sb at 2.82 Å"}, "lowest_mixture_of_other_formulas": [{"formula": "Cr3Te4", "space_group": "C2/m", "share_of_atoms": 0.583, "formation_energy_eV_per_atom": -0.462, "structure_is_from": "the Materials Project"}, {"formula": "Sb", "share_of_atoms": 0.25}, {"formula": "CrSb", "space_group": "P6_3/mmc", "share_of_atoms": 0.167, "formation_energy_eV_per_atom": -0.147, "structure_is_from": "the Materials Project"}], "energy_above_that_mixture_meV_per_atom": 39}, "notes_on_the_results": {"notes": ["DFT reaches this structure both by itself and after a learned potential has taken the relaxation's first steps. No distortion of lower symmetry was looked for, except any that an order of spins or orbitals brings, so the crystal may be unstable against one.", "Through its 3 Te, Cr shares corners with 6 Cr (Cr–Te–Cr 116°). That count leaves out Sb.", "The formation energy is relative to antiferromagnetic bcc Cr, rhombohedral Sb and trigonal Te.", "The band gap runs from the top of the valence bands at a point near k = (0.3, 0.29, 0) in the minority spin to the bottom of the conduction bands at a point near k = (0.06, 0, 0) in the other. The least direct gap within one spin lies at a point near k = (0.22, 0, 0). Here k is in the reciprocal axes of the conventional cell.", "Without a U, the gap in r²SCAN of a compound with moments on an open d shell can be several times too narrow."]}, "run_times": {"relaxation_and_ground_state": ["The learned potential PET-OMat, first guess at the structure, which DFT may not use (12 atoms): 11 s on 4 vCPUs (AMD EPYC).", "r²SCAN single point, 8 runs (12 atoms, spin-polarised): from 14 s (32 k-points) to 29 s (54 k-points, light settings) on 4 vCPUs (AMD EPYC), summing to 2.8 min.", "r²SCAN single point, 9 runs (spin-polarised): from 13 s (24 atoms, 3×3×3 k-mesh, light settings) to 47 s (24 atoms, 64 k-points) on 16 vCPUs (AMD EPYC), summing to 4.5 min.", "r²SCAN relaxation, 4 runs (spin-polarised): from 13 s (12 atoms, 54 k-points, 5 steps) to 78 s (48 atoms, 25 k-points, 4 steps) on 16 vCPUs (AMD EPYC), summing to 2.8 min.", "r²SCAN relaxation (12 atoms, 32 k-points, spin-polarised, 4 steps): 22 s on 4 vCPUs (AMD EPYC).", "r²SCAN single point with band energies, 3 runs (12 atoms, 128 k-points, spin-polarised): from 13 s (bands at 19 k-points) to 23 s (bands at 32 k-points) on 16 vCPUs (AMD EPYC), summing to 57 s.", "r²SCAN single point with band energies (12 atoms, 54 k-points, bands at 17 k-points, spin-polarised): 29 s on 4 vCPUs (AMD EPYC).", "r²SCAN+SOC single point with band energies (12 atoms, 54 k-points, bands at 17 k-points): 2.8 min on 16 vCPUs (AMD EPYC).", "Together these used 3.2 vCPU-hours."]}}